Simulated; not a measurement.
{"material": "amorphous SiO₂/largely crystalline HfO₂ with an oxide layer of 50% La and 50% Sm", "family": "dipole layers between amorphous silica and largely crystalline hafnia", "design": {"dopant": "La", "codopant": "Sm", "share": 50}, "added_cations_1e14_per_cm2": {"La": 3.63, "Sm": 3.63}, "method": "Learned potentials made this structure. NEP89 quenched the two films, and PET-MAD relaxed them, and then, with every mass set to 25 u, melted the middle of the stack at 5000 K, held it at 3200 K for 4.5 ps, cooled it to 1400 K in 9 ps and then to 100 K, and relaxed it. r²SCAN in our DFT code at 500 eV (PAW, Γ point, dipole correction) then relaxed it for up to 12 steps, towards 0.12 eV/Å. Atoms tagged 0 stayed where the potentials put them, and those tagged 2 moved as one body. The undoped stacks' and crystalline oxides' values were calculated beforehand in our DFT code, with the same PAW files. A threshold shift is the vacuum step of a blank, which is the same stack with a layer of HfO₂, less this stack's. The learned potential is poor for open 4f shells, so it melted Y in place of Sm, and only the DFT relaxation tells the two apart. There Sm is trivalent, with its 4f electrons held in the core, so their levels are left out of the gap.", "check_against_measurements": "This method missed its check: for six elements, differences between mean shifts were 0.32 V off, where 0.25 was allowed and predicting no change gives 0.44. That supports a large change's direction, and not its size. The other quantities are unchecked. No measured shift was compared for Sm.", "limits": "There is no silicon channel, gate metal or fixed charge, and the layer was put at the interface by hand. The potentials have no explicit long-range electrostatics. PET-MAD's energies favour large dipoles more than r²SCAN's do, so it probably exaggerates differences between layers. The slab's free faces can set its gap. The melt's height is fixed by an assumed volume for each oxide, which the added thickness mostly repeats.", "note": "This is one small glass. Its step scatters from glass to glass by 0.6 to 1.2 V, depending on the layer, so only the mean of many is a prediction. A state's shares are as our DFT code divides it among the atoms, and another division would give other shares.", "caution": "Some of these results are doubtful; see the notes after them.", "zero_of_the_shifts": "The blank only adds HfO₂ to HfO₂, which should shift nothing, yet its vacuum step lies 0.26 ± 0.05 V from that of the stack with no layer, for an unknown cause. So the zero of these shifts is unsure by about that much, and those from the blank were mostly more negative than the measured ones.", "threshold_shift_of_all_cells_V": {"mean": -0.546, "standard_error": 0.072, "cells": 128, "mean_from_the_stack_with_no_layer": -0.282}, "r2SCAN": {"vacuum_step_hafnia_less_silica_eV": -1.567, "slab_gap_eV": 3.886, "highest_filled_state_shares": {"O": 0.95, "Si": 0.04, "Hf": 0.0, "Sm": 0.01, "La": 0.0}, "lowest_empty_state_shares": {"O": 0.45, "Si": 0.02, "Hf": 0.16, "Sm": 0.18, "La": 0.19}, "threshold_shift_V": -0.356, "largest_force_left_eV_per_angstrom": 2.531, "dopants": {"La": {"effective_coordination_number": 5.24, "oxygen_bond_angstrom": 2.406, "share_of_its_oxygens_on_Si": 0.38, "share_of_its_oxygens_on_Hf": 0.5}, "Sm": {"effective_coordination_number": 5.25, "oxygen_bond_angstrom": 2.326, "share_of_its_oxygens_on_Si": 0.4, "share_of_its_oxygens_on_Hf": 0.5}}, "Si_O_Si_bridges": 44, "oxygens_on_one_Si": 9, "O_O_bonds": 0}, "structure_from_the_learned_potentials": {"cell_angstrom": [10.5, 10.5, 29.0], "elements": "O O O O O Si O Si O O O O Si O Si O Si O Si O O O O Si O Si Si Si O Si O O O Si O Si Si O Si Si O O Si O O Si O Si O O O O O O O Si Si O O O O Si O O O O O O Si O O Si O O O O Hf O Hf Hf Hf Hf O O O O O O O Hf O O O O O O Hf O Hf Hf O O O O O O Hf O O O O Hf O Hf O O O Hf O Hf O O O O Hf O O O O O Hf Hf Hf O O Hf Hf O O Hf O Hf Hf Hf Sm O O O La O Sm O La O O O O O O La O La Sm Sm", "tags": "11101000101010011001111111101001000111111101001000110011101000000100001011211122222121222121112122121111212211212121222222112212221211111211211211111111111111111111", "positions_angstrom": [[4.239, 1.817, 10.255], [2.642, 7.707, 9.807], [6.193, 5.994, 11.403], [7.817, 4.798, 7.904], [10.128, 3.782, 12.39], [1.522, 1.25, 6.153], [5.402, 3.393, 7.647], [4.64, 0.647, 6.284], [4.062, 9.815, 14.706], [2.52, 8.545, 5.333], [4.297, 4.773, 9.662], [1.077, 5.396, 6.634], [4.383, 0.459, 9.346], [9.558, 6.74, 7.865], [8.636, 4.002, 6.748], [9.504, 0.82, 9.019], [2.467, 7.367, 11.382], [3.071, 0.876, 6.039], [10.462, 2.067, 8.507], [3.536, 6.108, 11.761], [10.11, 8.661, 13.413], [7.549, 6.986, 9.386], [4.127, 1.588, 13.042], [9.249, 4.221, 13.698], [9.397, 1.339, 11.572], [10.116, 8.14, 11.914], [6.393, 10.172, 11.373], [1.106, 8.886, 6.051], [10.3, 4.389, 15.027], [4.436, 5.568, 5.652], [0.708, 10.421, 5.591], [0.378, 2.809, 9.917], [4.964, 9.688, 5.651], [10.241, 6.297, 6.446], [1.336, 2.779, 5.548], [0.167, 5.553, 16.129], [4.768, 5.188, 11.147], [7.784, 10.012, 10.592], [4.867, 2.164, 11.742], [9.253, 0.135, 10.472], [2.913, 8.505, 12.426], [8.808, 5.247, 10.361], [2.011, 4.146, 6.18], [10.252, 9.376, 10.822], [1.316, 8.785, 7.677], [4.153, 4.334, 8.132], [1.315, 1.743, 12.263], [5.995, 3.208, 6.123], [0.04, 7.7, 5.668], [4.352, 5.691, 7.273], [8.578, 7.435, 11.842], [1.695, 6.058, 16.007], [7.597, 3.036, 6.017], [9.241, 5.176, 5.779], [2.929, 10.253, 9.204], [0.111, 2.476, 11.525], [7.705, 6.419, 10.905], [9.753, 3.099, 7.489], [6.191, 9.293, 12.696], [5.626, 4.54, 5.258], [3.855, 8.33, 7.572], [4.02, 8.399, 5.942], [4.667, 7.1, 5.206], [5.421, 1.825, 5.519], [1.115, 1.322, 7.698], [5.254, 9.932, 10.243], [2.792, 3.655, 7.533], [5.012, 0.698, 7.869], [2.661, 8.774, 8.595], [3.067, 4.83, 5.138], [4.994, 3.776, 11.917], [8.626, 5.834, 8.834], [4.135, 0.144, 18.169], [7.538, 0.323, 18.171], [2.323, 2.034, 23.86], [4.359, 6.187, 18.523], [4.19, 9.443, 19.81], [7.726, 8.125, 17.884], [7.573, 8.432, 23.433], [2.321, 5.845, 22.338], [0.572, 8.433, 23.436], [0.573, 3.181, 23.436], [7.573, 6.958, 22.046], [9.36, 0.346, 20.106], [0.572, 9.683, 21.851], [2.738, 1.808, 16.71], [0.573, 1.71, 22.046], [5.824, 7.286, 23.86], [0.573, 4.433, 21.853], [5.968, 6.943, 17.47], [9.32, 9.726, 23.807], [2.612, 8.306, 19.453], [2.165, 5.73, 20.177], [9.507, 6.734, 16.088], [9.322, 2.034, 23.859], [0.553, 2.501, 18.472], [4.073, 8.431, 23.437], [7.572, 1.709, 22.045], [5.811, 1.414, 18.264], [5.822, 5.845, 22.338], [4.41, 2.881, 18.661], [5.774, 8.339, 19.338], [5.827, 5.169, 20.288], [10.372, 5.094, 17.722], [2.322, 7.285, 23.862], [9.362, 8.375, 19.808], [5.822, 0.596, 22.335], [9.322, 7.284, 23.861], [5.837, 0.399, 20.186], [2.505, 4.567, 18.015], [4.07, 4.431, 21.854], [0.752, 9.292, 19.629], [7.572, 9.682, 21.85], [2.462, 6.708, 17.923], [4.07, 9.681, 21.852], [7.508, 5.612, 18.042], [2.32, 9.726, 23.81], [2.322, 0.596, 22.336], [0.573, 6.959, 22.047], [9.322, 0.597, 22.334], [5.822, 2.035, 23.86], [5.822, 4.477, 23.812], [6.269, 7.671, 15.558], [9.303, 3.246, 20.004], [7.572, 3.181, 23.436], [4.073, 1.709, 22.047], [1.062, 10.485, 18.077], [4.072, 6.958, 22.049], [7.57, 4.432, 21.853], [2.319, 4.476, 23.813], [7.661, 4.494, 19.787], [9.323, 5.846, 22.337], [7.606, 9.409, 19.589], [9.005, 2.089, 16.658], [2.311, 3.12, 20.186], [2.346, 1.684, 18.718], [3.867, 4.57, 19.749], [9.322, 4.475, 23.809], [2.375, 0.276, 20.248], [9.145, 1.757, 18.628], [5.823, 9.727, 23.809], [0.654, 4.213, 19.627], [9.283, 6.932, 18.314], [4.072, 3.181, 23.437], [8.329, 7.805, 14.461], [7.242, 2.89, 18.608], [8.327, 2.932, 14.125], [0.855, 7.098, 11.585], [7.501, 3.883, 16.185], [5.732, 2.126, 16.327], [2.489, 0.107, 13.063], [1.33, 0.026, 14.827], [6.055, 0.526, 14.429], [6.288, 1.296, 11.826], [9.323, 5.74, 20.093], [5.456, 5.174, 16.253], [3.586, 7.899, 16.688], [8.049, 10.045, 14.836], [8.351, 5.548, 13.75], [4.32, 7.586, 14.414], [0.646, 7.727, 18.154], [9.766, 0.99, 14.772], [3.837, 3.637, 16.537], [2.638, 10.06, 16.438]]}, "structure_after_r2SCAN": {"cell_angstrom": [10.5, 10.5, 29.0], "elements": "O O O O O Si O Si O O O O Si O Si O Si O Si O O O O Si O Si Si Si O Si O O O Si O Si Si O Si Si O O Si O O Si O Si O O O O O O O Si Si O O O O Si O O O O O O Si O O Si O O O O Hf O Hf Hf Hf Hf O O O O O O O Hf O O O O O O Hf O Hf Hf O O O O O O Hf O O O O Hf O Hf O O O Hf O Hf O O O O Hf O O O O O Hf Hf Hf O O Hf Hf O O Hf O Hf Hf Hf Sm O O O La O Sm O La O O O O O O La O La Sm Sm", "tags": "11101000101010011001111111101001000111111101001000110011101000000100001011211122222121222121112122121111212211212121222222112212221211111211211211111111111111111111", "positions_angstrom": [[4.286, 1.738, 10.317], [2.616, 7.577, 9.678], [6.19, 5.892, 11.401], [7.817, 4.798, 7.904], [10.276, 3.872, 12.22], [1.522, 1.25, 6.153], [5.402, 3.393, 7.647], [4.64, 0.647, 6.284], [3.46, 9.694, 14.47], [2.52, 8.545, 5.333], [4.306, 4.686, 9.678], [1.077, 5.396, 6.634], [4.476, 0.424, 9.368], [9.558, 6.74, 7.865], [8.636, 4.002, 6.748], [9.508, 0.877, 9.079], [2.438, 7.235, 11.237], [3.071, 0.876, 6.039], [10.462, 2.067, 8.507], [3.495, 6.015, 11.722], [10.182, 8.678, 13.245], [7.507, 6.816, 9.504], [4.149, 1.424, 13.084], [9.125, 4.471, 13.198], [9.905, 1.341, 11.642], [10.212, 8.144, 11.746], [6.514, 10.231, 11.396], [1.106, 8.886, 6.051], [9.978, 4.873, 14.584], [4.436, 5.568, 5.652], [0.708, 10.421, 5.591], [0.477, 2.918, 9.779], [4.964, 9.688, 5.651], [10.241, 6.297, 6.446], [1.336, 2.779, 5.548], [-0.058, 6.018, 15.646], [4.789, 5.114, 11.157], [8.033, 10.148, 10.875], [4.873, 2.101, 11.816], [9.487, 0.184, 10.538], [2.836, 8.422, 12.226], [8.98, 5.192, 10.312], [2.011, 4.146, 6.18], [10.545, 9.436, 10.729], [1.316, 8.785, 7.677], [4.153, 4.334, 8.132], [1.845, 2.246, 11.988], [5.995, 3.208, 6.123], [0.04, 7.7, 5.668], [4.352, 5.691, 7.273], [8.651, 7.683, 11.51], [1.464, 6.536, 15.453], [7.597, 3.036, 6.017], [9.241, 5.176, 5.779], [3.017, 10.179, 9.325], [0.449, 2.663, 11.384], [7.844, 6.236, 11.071], [9.753, 3.099, 7.489], [6.214, 9.237, 12.622], [5.626, 4.54, 5.258], [3.855, 8.33, 7.572], [4.02, 8.399, 5.942], [4.667, 7.1, 5.206], [5.421, 1.825, 5.519], [1.115, 1.322, 7.698], [5.517, 9.954, 10.139], [2.792, 3.655, 7.533], [5.012, 0.698, 7.869], [2.661, 8.774, 8.595], [3.067, 4.83, 5.138], [4.904, 3.719, 12.008], [8.626, 5.834, 8.834], [3.897, 0.278, 17.65], [7.261, 0.526, 17.717], [2.027, 2.257, 23.393], [4.042, 6.461, 18.264], [3.861, 9.648, 19.326], [7.387, 8.338, 17.499], [7.277, 8.655, 22.966], [2.025, 6.068, 21.871], [0.277, 8.656, 22.969], [0.277, 3.404, 22.968], [7.277, 7.182, 21.578], [9.013, 0.557, 19.717], [0.276, 9.906, 21.384], [2.385, 1.89, 16.31], [0.277, 1.933, 21.578], [5.528, 7.51, 23.392], [0.277, 4.656, 21.386], [5.588, 7.214, 17.097], [9.025, 9.949, 23.339], [2.218, 8.589, 19.041], [1.839, 5.97, 19.651], [9.163, 7.042, 15.653], [9.026, 2.257, 23.392], [0.3, 2.954, 17.903], [3.777, 8.654, 22.969], [7.276, 1.932, 21.578], [5.527, 1.634, 17.905], [5.526, 6.068, 21.87], [4.079, 3.017, 18.264], [5.472, 8.557, 18.967], [5.559, 5.308, 19.81], [10.376, 5.598, 17.283], [2.026, 7.508, 23.394], [9.06, 8.581, 19.393], [5.526, 0.819, 21.868], [9.026, 7.508, 23.394], [5.53, 0.607, 19.738], [2.409, 4.782, 17.416], [3.774, 4.654, 21.387], [0.356, 9.59, 19.226], [7.276, 9.905, 21.382], [2.12, 6.881, 17.597], [3.775, 9.904, 21.385], [7.27, 5.804, 17.556], [2.024, 9.95, 23.342], [2.026, 0.819, 21.869], [0.277, 7.183, 21.579], [9.027, 0.82, 21.867], [5.526, 2.259, 23.393], [5.526, 4.7, 23.344], [5.854, 8.103, 15.246], [9.034, 3.41, 19.515], [7.276, 3.404, 22.969], [3.777, 1.932, 21.579], [0.35, 10.974, 17.775], [3.776, 7.181, 21.582], [7.274, 4.655, 21.385], [2.023, 4.699, 23.345], [7.388, 4.683, 19.297], [9.027, 6.069, 21.869], [7.29, 9.641, 19.163], [8.702, 2.371, 16.219], [1.984, 3.415, 19.73], [2.02, 2.002, 18.287], [3.613, 4.757, 19.254], [9.026, 4.698, 23.342], [2.077, 0.549, 19.752], [9.036, 1.903, 18.129], [5.527, 9.95, 23.342], [0.308, 4.496, 19.203], [9.005, 7.226, 17.85], [3.777, 3.404, 22.97], [8.007, 8.161, 13.909], [6.94, 3.094, 18.158], [8.123, 3.321, 13.702], [0.829, 6.963, 11.456], [7.147, 4.027, 15.77], [5.45, 2.301, 15.926], [2.256, 0.112, 12.74], [0.948, 0.37, 14.458], [5.593, 0.11, 14.652], [6.332, 1.318, 11.864], [9.066, 5.943, 19.604], [5.064, 5.509, 15.782], [3.424, 8.029, 16.535], [7.876, 10.242, 14.542], [8.216, 5.743, 12.674], [3.807, 7.422, 14.266], [0.346, 8.202, 17.579], [9.414, 1.282, 14.282], [3.498, 3.684, 15.828], [2.007, 10.039, 16.181]]}, "notes_on_the_results": {"known_limit": "Where our DFT code holds a lanthanide's 4f shell in the core, it uses pslibrary's PAW files with an added f projector. That projector was set by agreement with VASP, so a repeat in VASP isn't wholly independent. "}, "run_times": ["melt and quench of 2 cells with the learned potential PET-MAD, 64 runs (164 atoms): 2,513 to 6,662 s each on 4 vCPUs (AMD EPYC, Intel Xeon).", "r²SCAN relaxation in our DFT code, 128 runs (164 atoms): 166 to 1,082 s each on 16 vCPUs (AMD EPYC, Intel Xeon).", "HSE06 single point in our DFT code, 4 runs (164 atoms): 564 to 1,004 s each on 16 vCPUs (AMD EPYC, Intel Xeon)."]}